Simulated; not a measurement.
{"formula": "NaPtPS4", "space_group": "I4/mcm", "property": "spin–orbit splittings at the band edges", "method": {"name": "r²SCAN with spin–orbit coupling", "program": "dft", "known_error": "In our tests on 11 semiconductors with no atom heavier than tellurium, r²SCAN's split-off energies were typically 5% under the measured ones (in Carrier and Wei, arXiv:cond-mat/0403409), while its gaps are usually too narrow, and its spin splittings have had only one test against measurement (Sakano et al., arXiv:1205.3005)."}, "notes": ["The bands, and so the gap, were made self-consistent with spin–orbit coupling, with no atom moved.", "The crystal has an inversion, which with time reversal keeps every level twofold, so no band's spins are split.", "Coordinates of k are in the reciprocal axes of the conventional cell.", "The remaining notes are on the crystal's structure and ground state.", "The gap in r²SCAN is typically 20 to 30% too narrow, by our tests."], "structure": {"cell": {"a": 7.318, "c": 12.447}, "sites": [["Na", "4a", 0, 0, 0.25], ["Pt", "4d", 0, 0.5, 0], ["P", "4b", 0, 0.5, 0.25], ["S", "16l", 0.1492, 0.6492, 0.1404]], "relaxed_in": "r²SCAN", "starting_structure": "a calculated one, made by putting other elements into a structure from the Materials Project or the Crystallography Open Database and relaxing it with the learned potential PET-OMat"}, "values": {"r²SCAN_gap_without_the_coupling_eV": 1.73, "r²SCAN_gap_with_the_coupling_eV": 1.72, "valence_top_at": "zone-boundary point k = (0, 0, 1)", "conduction_bottom_at": "zone-boundary point k = (0.5, 0.5, 0)", "valence_spin_splitting_meV": 0, "valence_spin_splitting_coefficient_α_eV_Å": 0, "conduction_spin_splitting_meV": 0, "conduction_spin_splitting_coefficient_α_eV_Å": 0}, "ground_state": {"method": "r²SCAN", "program": "dft", "energy_above_hull_meV_per_atom": 12, "magnetic_order": "none"}, "notes_on_the_results": {"notes": ["Without the coupling, neither edge is a threefold level that lies clear of the other bands, so no split-off energy is given."]}, "run_times": {"this_property": ["r²SCAN+SOC single point with band energies (14 atoms, 32 k-points, with a search for the band edges over many further k-points): 5 s on 16 vCPUs (AMD EPYC)."]}}